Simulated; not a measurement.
{"formula": "Ca4LaO(BO3)3", "space_group": "Cm", "property": "point defect", "of": {"defect": "interstitial H"}, "method": {"name": "r²SCAN supercell at one k-point, searched from several starting structures in PBEsol, corrected for its size, and set against HSE06's band edges", "program": "VASP 6.6.1, with our DFT code for the band edges and the permittivity, and pydefect 0.10.1 for the correction", "known_error": "Hydrogen's levels were 0.07 eV from measured ones on average in eight semiconductors, though in wide gaps it came out deep where a shallow state is also seen; formation energies were 0.5 eV off for Schottky and Frenkel pairs, nearly all in halides, and a like calculation of neutral oxygen vacancies was 0.8 eV off."}, "notes": ["Charges from +1 to −1 were calculated, in a supercell of 72 atoms whose images lie 9.8 Å apart. There, at one mean-value k-point, away from Γ, VASP relaxed eleven defect structures with PBEsol, and then, with r²SCAN, the best at each charge that the defect held. A relaxation stops, often at its first step in the second functional, once it is predicted to gain under 4 meV more in the first or 8 meV in the second, and that gain is counted. One that runs out of steps may have up to 50 meV left. The size correction (after Kumagai and Oba) uses a static permittivity of 8.8 to 14.7 by axis.", "Only its likeliest places were calculated, so a lower one may have been missed. Only the nearest neighbours are listed, so longer bonds may be left out. HSE06 often makes so wide a gap too narrow, by a few tenths of an eV or, in the widest, by over 2 eV, so levels may lie further from one edge or both than is given, and one just inside the true gap may be missed. The edges' error also passes into the formation energies of charged states, and of those with a shallow or localised carrier.", "The remaining notes are on the crystal's structure and ground state.", "The gap in r²SCAN is typically 20 to 30% too narrow, by our tests."], "caution": "Some of these results are doubtful; see the notes after them.", "structure": {"cell": {"a": 8.147, "b": 16.047, "c": 3.628, "beta": 101.4}, "sites": [["Ca", "4b", 0, 0.1144, 0], ["Ca", "4b", 0.1287, 0.3186, 0.3381], ["La", "2a", 0.3532, 0, 0.6652], ["B", "2a", 0.7412, 0, 0.3764], ["B", "4b", 0.3128, 0.1958, 0.7578], ["O", "2a", 0.1734, 0, 0.0818], ["O", "2a", 0.5683, 0, 0.279], ["O", "4b", 0.1601, 0.1687, 0.5588], ["O", "4b", 0.322, 0.2707, 0.9453], ["O", "4b", 0.326, 0.4252, 0.4247], ["O", "4b", 0.4554, 0.1485, 0.7631]], "relaxed_in": "r²SCAN", "starting_structure": "a measured one from the Crystallography Open Database"}, "values": {"host_band_gap_eV": 6.06, "stable_charges": [1, -1], "transition_levels": [{"charges": "+1/-1", "above_valence_band_eV": 3.46, "below_conduction_band_eV": 2.6}], "formation_energy_with_fermi_level_at_valence_band_top_eV": {"+1": -1.67, "-1": 5.25}, "formation_energy_with_fermi_level_in_mid_gap_eV": 1.36, "growth_for_these_energies": {"favours_the_defect": "most", "chemical_potentials_from_elements_at_0_K_eV": {"H": -0.71}, "in_equilibrium_with": ["H₂ gas at 1000 K and 1 bar"]}}, "ground_state": {"method": "r²SCAN", "program": "our DFT code", "energy_above_hull_meV_per_atom": 1, "magnetic_order": "none"}, "notes_on_the_results": {"notes": ["Aligned by the mean electrostatic potential, HSE06's valence-band top lies 0.78 eV below r²SCAN's, and its conduction-band bottom 0.33 eV above r²SCAN's, whose gap is 4.95 eV with the supercell's settings. Unless it is said below, a deep level stays put while those edges move, so its depth changes by that edge's shift.", "The level (+1/−1) takes more than one electron at once (negative U), and there the charge 0 lies 1.56 eV higher.", "At a charge of +1, it has 1 O at 0.99 Å. At a charge of −1, it has 1 B at 1.32 Å.", "Much of the conduction-band bottom lies on La, whose 4f levels r²SCAN misplaces, so the defect's levels are less sure than usual.", "With the Fermi level at the valence-band top, the formation energy is 3.35 eV at a charge of 0. By these runs that charge is never stable.", "H₂ is taken as no richer than at 1000 K and 1 bar, and all else is at 0 K. Steam and hydrogen's other gaseous compounds are counted only as solids at 0 K, so in a crystal that hydrogen reduces easily the true formation energy is higher. With the Fermi level less than 1.67 eV above the valence-band top, or less than 0.81 eV below the conduction-band bottom, its energy is below zero, so it would form until it had pushed the Fermi level back."]}, "run_times": {"this_property": ["Our DFT code, r²SCAN single point (18 atoms, 48 k-points): 15 s on 4 vCPUs (AMD EPYC).", "Our DFT code, HSE06 single point (18 atoms, 24 k-points): 41 s on 16 vCPUs (AMD EPYC).", "Our DFT code, r²SCAN single point with band energies (18 atoms, 81 k-points, bands at 4 k-points): 18 s on 4 vCPUs (AMD EPYC).", "Our DFT code, r²SCAN DFPT Γ-point phonons, permittivity and Born charges with their ground state (18 atoms, 48 k-points, further k-points of its own for the field's response): 48 s on 16 vCPUs (AMD EPYC).", "pydefect, finite-size charge corrections, 11 runs: 2 to 4 s each on 4 vCPUs (AMD EPYC), summing to 38 s.", "Its runs, timed or not, include those on the perfect crystal, and any on an element, but not those behind its hull of competing phases."]}}